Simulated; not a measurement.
{"formula": "V2O3", "space_group": "R-3c", "property": "relaxed structure and ground state", "method": {"name": "optB88-vdW", "program": "VASP 6.6.1", "in_general": "The crystal is relaxed with density functional theory in VASP, a plane-wave PAW code, using optB88-vdW, a nonlocal van der Waals functional, with spin. DFT starts from a learned potential's guess (PET-MAD or PET-OMat) where that lies near the starting structure, and from the starting structure too where the guess goes far. A few collinear magnetic orders are tried wherever a moment survives, and the relaxation keeps the starting symmetry unless such an order lowers it. All this is at 0 K, for perfectly ordered crystals, without zero-point energy, spin–orbit coupling or a Hubbard U. VASP gives the energies, forces and stresses, and our own optimiser moves the atoms and the cell, with the stress corrected for the finite cutoff.", "caveats": ["This functional's exchange is a GGA's, which makes a magnetic insulator's gap far too narrow, or closes it. In our test rev-vdW-DF2 gave NiCl₂ 1.0 eV, where HSE06 gave 4.2.", "The ground state's runs didn't search the filling of the open d or f shell, so a state of lower energy, perhaps with a gap, may have been missed."]}, "notes": ["This functional's exchange is a GGA's, which makes a magnetic insulator's gap far too narrow, or closes it. In our test rev-vdW-DF2 gave NiCl₂ 1.0 eV, where HSE06 gave 4.2."], "caution": "Some of these results are doubtful; see the notes after them.", "structure": {"cell": {"a": 4.885, "c": 14.237}, "sites": [["V", "12c", 0, 0, 0.1571], ["O", "18e", 0.3207, 0, 0.25]], "relaxed_in": "optB88-vdW", "starting_structure": "a measured one from the Crystallography Open Database", "before_relaxation": {"space_group": "R-3c", "cell": {"a": 4.942, "c": 14.016}, "sites": [["V", "12c", 0, 0, 0.1533], ["O", "18e", 0.3198, 0, 0.25]]}}, "values": {"volume_Å3_per_atom": 9.81, "density_g_per_cm3": 5.08, "formation_energy_eV_per_atom": -2.558, "band_gap_eV": 0.0, "magnetic_order": "antiferromagnetic", "net_spin_moment_μB_per_formula_unit": 0.0, "largest_atomic_spin_moment_μB": 1.14}, "measured": ["Measured at an unlisted temperature: a = 4.942 Å and c = 14.016 Å (Rozier et al., Zeitschrift für anorganische und allgemeine Chemie 628, 1236, 2002; COD 1532124). The relaxed volume is 0.8% smaller. In the measured cell, the relaxed fractional coordinates put every atom within 0.06 Å of its measured place."], "notes_on_the_results": {"notes": ["Relaxed V₂O₃: space group R-3c, 10 atoms in the primitive cell, 9.81 Å³ per atom, 5.08 g/cm³", "Neighbours: V has 6 O (3 at 1.96 and 3 at 2.05 Å) [VO₆ octahedron, angles 83 to 94°]. O has 4 V (2 at 1.96 and 2 at 2.05 Å). The shortest V–V distance is 2.65 Å.", "Formation energy: −2.558 eV per atom, from bcc V (space group Im-3m) and O₂ molecules.", "Magnetism: antiferromagnetic, with no net moment. Spins are opposed in all of the V–V pairs at 2.65 Å and in 1/3 at 2.83 Å. The moments within atomic spheres, whose radii are about 0.4 of each atom's shortest bond and so grow with it, are V ±1.14 μB.", "This is the lowest state found from 17 collinear starts. On the structure to which parallel spins first relaxed, rougher runs with fewer k-points give the states these energies in meV per V, by the share of V–V pairs that are opposed: half at 2.75 Å, all at 2.90 Å and half at 3.71 Å, −66; all at 2.75 Å, half at 2.90 Å and half at 3.71 Å, −61; this order (all at 2.75 Å, 1/3 at 2.90 Å and 2/3 at 3.71 Å), −57; all at 2.75 Å, 2/3 at 2.90 Å and 1/3 at 3.71 Å, −56; parallel (1.5 μB on V), 0. With each relaxed and with the full k-points, this state lies 16.5 meV per V below parallel spins. The order that is lowest in the list ends 5.4 meV per V above this one. The list leaves out further states, from −51 up.", "This order strains the crystal by up to 0.9% and shifts atoms by up to 0.04 Å, which is averaged out in the structure above. Before that averaging, V has 6 O at 1.94 to 2.06 Å.", "The list's differences are far larger than the final runs', so its states probably have other fillings of the orbitals, and those differences aren't couplings of the spins.", "Band gap (optB88-vdW): none, so it is a metal. The density of states at the Fermi level, averaged over about 0.1 eV, is 0.45 per eV per atom."]}, "run_times": {"this_calculation": ["VASP, optB88-vdW single point, 16 runs (10 atoms): from 35 s (162 k-points, light settings) to 16 min (448 k-points, spin-polarised) on 16 vCPUs, summing to 47 min.", "VASP, optB88-vdW single point, 20 runs (20 atoms, spin-polarised): from 66 s (81 k-points, light settings) to 23 min (224 k-points) on 32 vCPUs, summing to 3.1 h.", "The learned potential PET-OMat, finite-difference Hessian to precondition DFT's relaxation, 10 runs: from 9 s to 12 s (both of those: 10 atoms) on 4 vCPUs (AMD EPYC), summing to 1.8 min.", "VASP, optB88-vdW relaxation, 7 runs (10 atoms, spin-polarised): from 3.6 min (448 k-points, 3 steps) to 57 min (6×6×6 k-mesh, 5 steps) on 16 vCPUs, summing to 1.8 h.", "VASP, optB88-vdW relaxation, 8 runs (20 atoms, spin-polarised): from 8.7 min (108 k-points, 4 steps) to 42 min (108 k-points, 5 steps) on 32 vCPUs, summing to 3.8 h.", "VASP, optB88-vdW single point with band energies (20 atoms, 256 k-points, bands at 197 k-points, spin-polarised): 22 min on 32 vCPUs (Intel Xeon).", "Together these used 272 vCPU-hours."]}}